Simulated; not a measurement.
{"formula": "Cu2InAlSe4", "space_group": "I-42m", "property": "phonon spectrum", "method": {"name": "harmonic phonons by finite displacements in r²SCAN", "program": "The DFT code for the forces and phonopy 4.13 for the interpolation, with our own scripts for the force constants and sums", "known_error": "In our tests of r²SCAN on insulators without moments, the highest optical frequency at Γ, without any longitudinal shift, was typically 1.3% from the measured one (91 crystals) and the entropy at 298 K 1.2% (62), with nine in ten within about 6 and 4%, but one soft polar mode was 30% too low."}, "notes": ["The force constants are from frozen waves at 4 distinct wavevectors, on a superlattice that is at least 11 Å across.", "The LO–TO splitting is from Born charges and ε∞ found by perturbation theory with r²SCAN.", "The optical frequencies at Γ are without the shift of the longitudinal modes.", "The sums over the modes are given whether or not the crystal survives to each temperature, and leave out anharmonicity and thermal expansion.", "An instability between the calculated wavevectors could be missed, as could a weak one to a uniform strain.", "The Debye temperature is that of a Debye spectrum with the same mean frequency, and can lie far from the usual one, which rests on the sound waves.", "The dispersion's lines are in the reciprocal axes of the conventional cell, and run from Γ up to the wave that doubles the primitive cell. A point with * is interpolated, which is least sure for the lowest branches, and can make a real mode imaginary. At ζ = 0 the longitudinal modes have their shift for that direction.", "Wavevectors q are in the reciprocal axes of the conventional cell.", "The remaining notes are on the crystal's structure and ground state.", "r²SCAN puts Cu's and Ag's filled d levels too high, so such a compound's gap is typically 0.6 to 1.1 eV too narrow, and can close."], "structure": {"cell": {"a": 5.694, "c": 11.354}, "sites": [["Cu", "4d", 0, 0.5, 0.25], ["In", "2a", 0, 0, 0], ["Al", "2b", 0, 0, 0.5], ["Se", "8i", 0.2341, 0.2341, 0.3673]], "relaxed_in": "r²SCAN", "starting_structure": "a calculated one from the Alexandria database"}, "values": {"has_imaginary_modes": false, "highest_frequency_cm-1": 379, "optical_frequencies_at_gamma_cm-1": [58, 58, 65, 85, 94, 94, 142, 158, 158, 170, 183, 185, 185, 199, 199, 203, 203, 217, 328, 328, 368], "highest_longitudinal_frequency_at_gamma_cm-1": 379, "frequencies_at_zone_boundary_cm-1": {"q = (1/2, 1/2, 0)": [44, 50, 50, 51, 52, 65, 79, 84, 132, 139, 149, 149, 180, 184, 184, 189, 193, 201, 202, 204, 219, 331, 339, 375], "q = (0, 0, 1)": [51, 51, 52, 54, 54, 67, 85, 85, 108, 116, 164, 164, 181, 184, 184, 186, 188, 202, 202, 204, 217, 333, 333, 378], "q = (1/2, 0, 1/2)": [51, 57, 61, 61, 71, 81, 89, 90, 115, 130, 145, 153, 172, 182, 184, 186, 195, 196, 201, 214, 218, 334, 343, 358]}, "dispersion_cm-1": {"(ζ, 0, 0)": {"ζ = 0": [0, 0, 0, 58, 59, 65, 85, 94, 94, 142, 158, 162, 170, 183, 185, 188, 199, 199, 203, 211, 217, 328, 346, 368], "ζ = 1/4*": [32, 38, 56, 62, 63, 68, 80, 92, 94, 144, 153, 154, 174, 178, 185, 190, 197, 200, 202, 215, 215, 330, 346, 363], "ζ = 1/2*": [49, 57, 60, 61, 73, 83, 85, 92, 110, 138, 140, 154, 172, 180, 186, 186, 195, 198, 200, 214, 219, 334, 344, 357], "ζ = 3/4*": [50, 56, 57, 63, 64, 73, 85, 87, 115, 122, 152, 161, 175, 183, 186, 188, 190, 194, 202, 214, 215, 334, 338, 369], "ζ = 1": [51, 51, 52, 54, 54, 67, 85, 85, 108, 116, 164, 164, 181, 184, 184, 186, 188, 202, 202, 204, 217, 333, 333, 378]}, "(ζ, ζ, 0)": {"ζ = 0": [0, 0, 0, 58, 59, 65, 85, 94, 94, 142, 158, 162, 170, 183, 185, 188, 199, 199, 203, 211, 217, 328, 346, 368], "ζ = 1/8*": [20, 27, 44, 58, 65, 65, 82, 90, 96, 143, 156, 157, 172, 180, 184, 190, 198, 198, 203, 210, 219, 330, 345, 366], "ζ = 1/4*": [35, 51, 56, 64, 65, 75, 80, 83, 100, 146, 149, 151, 176, 178, 183, 192, 196, 198, 203, 210, 219, 334, 341, 364], "ζ = 3/8*": [45, 52, 55, 57, 61, 69, 76, 83, 119, 144, 149, 149, 179, 180, 183, 192, 193, 199, 203, 208, 218, 335, 337, 371], "ζ = 1/2": [44, 50, 50, 51, 52, 65, 79, 84, 132, 139, 149, 149, 180, 184, 184, 189, 193, 201, 202, 204, 219, 331, 339, 375]}, "(0, 0, ζ)": {"ζ = 0": [0, 0, 0, 58, 58, 65, 85, 94, 94, 146, 158, 158, 170, 183, 185, 185, 199, 199, 203, 203, 223, 328, 328, 379], "ζ = 1/4*": [17, 17, 30, 59, 59, 63, 84, 93, 93, 145, 159, 159, 171, 184, 184, 184, 198, 198, 203, 203, 222, 329, 329, 378], "ζ = 1/2*": [32, 32, 56, 59, 59, 59, 82, 89, 89, 139, 162, 162, 175, 183, 184, 184, 196, 198, 202, 202, 221, 331, 331, 378], "ζ = 3/4*": [44, 44, 54, 58, 58, 67, 86, 86, 92, 128, 164, 164, 181, 182, 184, 184, 192, 201, 202, 202, 218, 332, 332, 378], "ζ = 1": [51, 51, 52, 54, 54, 67, 85, 85, 108, 116, 164, 164, 181, 184, 184, 186, 188, 202, 202, 204, 217, 333, 333, 378]}}, "density_of_states": {"bin_width_cm-1": 20, "percent_of_modes": [0, 1, 13, 11, 8, 2, 3, 10, 6, 19, 12, 0, 0, 0, 0, 0, 6, 2, 4]}, "mean_frequency_cm-1": 161, "mean_frequency_by_element_cm-1": {"Cu": 115, "In": 121, "Al": 303, "Se": 158}, "debye_temperature_of_the_mean_frequency_K": 308, "widest_gap_cm-1": 105, "branch_groups": [{"branches": 21, "range_cm-1": [0, 223], "kinetic_energy_percent": {"Se": 55, "Cu": 29, "In": 14}}, {"branches": 2, "range_cm-1": [328, 346], "kinetic_energy_percent": {"Al": 82, "Se": 18}}, {"branches": 1, "range_cm-1": [357, 379], "kinetic_energy_percent": {"Al": 83, "Se": 17}}], "zero_point_energy_meV_per_atom": 29.9, "vibrational_free_energy_meV_per_atom": {"50 K": 29, "100 K": 24, "200 K": 2, "298 K": -31, "600 K": -174, "1000 K": -423}, "vibrational_entropy_J_per_K_mol_atoms": {"50 K": 5.3, "100 K": 13.9, "200 K": 27.4, "298 K": 36.4, "600 K": 53.3, "1000 K": 65.9}, "isochoric_heat_capacity_J_per_K_mol_atoms": {"50 K": 8.7, "100 K": 16.3, "200 K": 21.9, "298 K": 23.4, "600 K": 24.5, "1000 K": 24.8}, "isochoric_specific_heat_at_298_K_J_per_g_K": 0.32, "mean_on_site_force_constant_N_per_m": {"Cu": 60, "In": 132, "Al": 160, "Se": 139}, "rms_displacement_along_one_axis_at_298_K_Å": {"Cu": 0.136, "In": 0.108, "Al": 0.099, "Se": 0.101}, "rms_displacement_along_one_axis_at_0_K_Å": {"Cu": 0.055, "In": 0.042, "Al": 0.052, "Se": 0.043}, "rms_displacement_by_axis_at_298_K_Å": {"Cu": {"c": 0.14, "perpendicular to c": 0.133}, "In": {"c": 0.111, "perpendicular to c": 0.106}, "Al": {"c": 0.099, "perpendicular to c": 0.099}, "Se": {"c": 0.097, "perpendicular to c": 0.102}}}, "ground_state": {"method": "r²SCAN", "program": "dft", "energy_above_hull_meV_per_atom": 5, "magnetic_order": "none"}, "notes_on_the_results": {"notes": ["The zone's boundary is listed only where a wave doubles the cell. The softest mode there has 54% of its kinetic energy on Cu and 46% on Se, and moves the atoms mostly perpendicular to c. Cu moves furthest."]}, "run_times": {"this_property": ["r²SCAN single point (8 atoms, 288 k-points): 20 s on 4 vCPUs (AMD EPYC).", "r²SCAN single point, 34 runs: from 13 s (8 atoms, 288 k-points) to 70 s (16 atoms, 144 k-points) on 16 vCPUs, summing to 19 min.", "r²SCAN DFPT permittivity and Born charges with their ground state (8 atoms, 200 k-points, further k-points of its own for the field's response): 39 s on 16 vCPUs (AMD EPYC).", "phonopy, phonon spectrum and thermal properties from given force constants (8 atoms): 4 s on 4 vCPUs (AMD EPYC).", "phonopy, phonon density of states from given force constants (8 atoms): 3 s on 4 vCPUs (AMD EPYC).", "phonopy, phonon dispersion from given force constants (8 atoms): 2 s on 4 vCPUs (AMD EPYC).", "Together these used 5.2 vCPU-hours."]}}